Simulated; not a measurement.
{"subject": "Diffusion of one W adatom on one layer of pseudomorphic W on Mo(110)", "series": ["Adatoms on one layer of pseudomorphic W on Mo(110), in which the adatom changes", "W adatoms on Mo(110), with a pseudomorphic cap beneath them, in which the cap changes"], "substrate": "The cell has Mo₄₈W₁₆ and one adatom, in 10.89 × 10.89 Å at 109°, and is 22.2 Å high. It was cut from the bcc crystal (a = 3.143 Å in r²SCAN+rVV10), with close-packed rows along x, and its lowest 32 atoms are held. The added element's arrangement is a chosen model, begun on the sites that continue the metal's own stacking, and wasn't compared with others, such as mixed, clustered or misfitted ones. The clean slab was relaxed in each semilocal method, also from one random shake, which found nothing lower by over 0.02 eV. No other reconstruction was tried, whatever the real face does.", "method": {"r²SCAN+rVV10": "Plane-wave PAW in the DFT code, with a cutoff of 450 eV (the middle of a smooth one), 3 × 3 k-points centred on Γ, Gaussian smearing of 0.15 eV extrapolated to zero, and a dipole correction. Sites and saddles were run without spin, unless a test of each found a lower magnetic state. Each site and saddle is converged to 0.03 eV/Å on DFT's own forces, and each saddle's DFT curvature along its path is negative or nearly zero, unless a doubt says otherwise. Forces had an SCF tolerance of 1e-6 eV an atom, which is looser than the default. Each energy had the default, and the program's search for lower electronic states.", "PBEsol": "Converged in the same way at its own lattice constant (-0.4%), with a cutoff of 420 eV. Its points began at r²SCAN+rVV10's, and it had no search of its own for other sites or paths.", "RPBE": "Converged in the same way at its own lattice constant (+1.0%), with a cutoff of 420 eV. Its points began at r²SCAN+rVV10's, and it had no search of its own for other sites or paths.", "search": "The learned potential PET-MAD-S v1.6.0 and then PET-OMat-S v1.0.0, corrected to this case's 10 r²SCAN+rVV10 points, proposed the structures. From 6 unlike places it found 1 site and traced 2 paths between sites, and 2 exchanges with one surface atom, of which DFT followed the lowest if it came within about 0.6 eV of the hops. Every energy here is DFT's, but which sites a saddle joins, and the stability of each point in other directions, rest on that corrected potential. An exchange that DFT didn't follow can still end far below the adatom's lowest site.", "left_out": "The energies have no zero-point or thermal part, and no spin–orbit coupling. The cell is neutral, and the surface has no defects but those named."}, "known_errors": ["No measurement on a strained, capped, alloyed or partly covered metal was compared. Against 87 measured barriers on flat faces, mostly of metals, r²SCAN+rVV10's median error is 26% (0.08 eV), more often too high than too low, which misses our mark of 20%. Between cases that share an adatom or a substrate and differ by over 0.1 eV, it has the right order in 169 of 186 pairs, with a mean error of 47% of the mean difference. The measurements have errors too, and those of different laboratories sometimes differ severalfold. On the 67 that all three have, the median errors are 25% in r²SCAN+rVV10, 26% in PBEsol and 19% in RPBE.", "Against 26 measured adsorption energies of metal atoms, nearly all on metals, r²SCAN+rVV10's median error is 26% (0.53 eV; always guessing the measured median gives 15%), and it binds too strongly in 21. That misses our mark of 10%.", "A harder search from other starts, begun on another potential, was made for 24 random cases of this sort. It changed none of 31 barriers by over 0.03 eV, and 2 more had a value in only one of the searches. Rearranged structures are only met by chance, and it met one over 0.1 eV below the usual search's lowest in 1 of those cases. In one its lowest site was 1.6 eV (20%) higher.", "In 15 random cases on flat metals, two more layers with a finer k-mesh and more vacuum changed barriers by a mean of 0.01 eV (2% of their mean size) and at most 0.03 eV, and adsorption energies by a mean of 0.04 eV (1% or less of their mean size) and at most 0.14 eV. In 1 case the larger cell gave no barrier. In one more the two cells' lowest sites were unlike structures, 2.8 eV apart.", "In 11 random cases on flat metals, a wider cell changed barriers by a mean of 0.01 eV (3% of their mean size) and at most 0.07 eV, and adsorption energies by a mean of 0.04 eV (1% of their mean size) and at most 0.11 eV. In one more the two cells' lowest sites were unlike structures, 1.1 eV apart."], "meanings": "An adsorption energy is from the clean slab and the free atom, and is negative where the atom binds. A barrier for hopping is the highest saddle on the lowest route that was found from the adatom's lowest site to a copy of it, less that site's energy. A structure counts as rearranged, and not as a site, if an atom of the slab has left its place, or if the adatom lies over 2 Å below where it would touch the slab from above (by covalent radii).", "energies_eV": {"barrier for hopping, in the easiest direction": {"r²SCAN+rVV10": 0.931, "PBEsol": 0.922, "RPBE": 0.888}, "adsorption energy": {"r²SCAN+rVV10": -6.936, "PBEsol": -7.641, "RPBE": -6.45}}, "agreement_between_methods": ["The barrier for hopping spans 0.043 eV among these 3 methods, or 5% of their mean size.", "The adsorption energy spans 1.191 eV among these 3 methods, or 17% of their mean size.", "They agree on the sign of each energy that more than one of them gives."], "rates_per_second": {"about": "At 25, 100, 250 and 400 °C, for crossing one copy of that saddle from the site that its barrier counts from, by transition-state theory with no tunnelling or recrossing. Every method takes r²SCAN+rVV10's prefactors, which treat the adatom alone, on a held slab, as a quantum harmonic oscillator. The prefactors haven't been checked against measurements, and an error of 0.1 eV in a barrier changes a rate 49-fold at 25 °C and 5.6-fold at 400 °C.", "hopping, in the easiest direction": {"prefactor": "1.6e12, 1.6e12, 1.6e12, 1.6e12 (from vibrations of 1.6, 3.6 and 5.8 THz at the site, and 3.5 and 5.9 THz across the saddle)", "r²SCAN+rVV10": "3.0e-4, 4.4e-1, 1.8e3, 1.7e5", "PBEsol": "4.3e-4, 5.8e-1, 2.1e3, 2.0e5", "RPBE": "1.6e-3, 1.7e0, 4.6e3, 3.7e5", "fastest_over_slowest": "5.3, 3.8, 2.6, 2.1"}}, "routes_in_r²SCAN+rVV10": {"barrier for hopping, in the easiest direction": "Routes of this height span the whole plane. On the corrected potential one of them has 1 move, of 2.7 Å, and advances by (-0.9, 2.6) Å."}, "sites_and_saddles_in_r²SCAN+rVV10": {"lowest site": {"place": "a long bridge (the lattice's own site)", "nearest_neighbours_A": "2 W at 2.45, 2 W at 2.76", "height_over_the_clean_slab's_outermost_atom_A": 1.83, "most_displaced_atom_of_the_slab": "W, by 0.13 Å", "adatom's_Bader_charge_e": -0.2, "adatom's_Hirshfeld_moment_muB": 0.0, "change_in_the_work_function_eV": -0.56, "atoms_around_the_adatom_A": "W 0.00 0.00 0.00; W 0.94 1.33 -1.83; W -0.94 -1.33 -1.83; W -1.77 1.25 -1.71; W 1.77 -1.25 -1.71; Mo 0.00 0.00 -4.01"}, "saddle of the hop": {"energy_over_the_lowest_site_eV": 0.931, "place": "a short bridge", "nearest_neighbours_A": "2 W at 2.39", "height_over_the_clean_slab's_outermost_atom_A": 1.87, "most_displaced_atom_of_the_slab": "W, by 0.11 Å", "adatom's_Bader_charge_e": -0.14, "adatom's_Hirshfeld_moment_muB": 0.0, "change_in_the_work_function_eV": -0.52, "adatom's_rough_share_of_the_motion_along_the_path": 0.93, "atoms_around_the_adatom_A": "W 0.00 0.00 0.00; W -1.45 -0.02 -1.90; W 1.45 0.02 -1.90; W 0.44 2.50 -1.78; W -0.44 -2.50 -1.78; W -2.28 2.56 -1.83; W 2.28 -2.56 -1.83"}}, "clean_surface": {"work_function_eV": {"r²SCAN+rVV10": 5.04, "PBEsol": 4.97, "RPBE": 4.73}, "top_layer's_d_band_centre_from_the_Fermi_level_eV": {"r²SCAN+rVV10": {"W": -0.01}}}, "free_atom": {"moment_muB": {"r²SCAN+rVV10": 6.0, "PBEsol": 6.0, "RPBE": 6.0}, "note": "Each is that method's lowest state, while the real atom has 4 unpaired electrons (by ASE's table)."}, "run_times": ["r²SCAN+rVV10 relaxation of a bulk metal in the DFT code (1 atoms): 9 s on 8 vCPUs (AMD EPYC).", "r²SCAN+rVV10 relaxation of a clean slab (64 atoms): 422 s on 16 vCPUs (AMD EPYC).", "search for sites and paths on the learned potential PET-MAD-S v1.6.0 (65 atoms): 175 s on 8 vCPUs (AMD EPYC).", "r²SCAN+rVV10 single points that steer the search in the DFT code, 3 runs (65 atoms): 129 to 602 s each on 16 vCPUs (Intel Xeon).", "search for sites and paths on the learned potential PET-OMat-S v1.0.0, corrected to the DFT points so far, 3 runs (65 atoms): 91 to 218 s each on 8 vCPUs (AMD EPYC).", "r²SCAN+rVV10 points that settle a minimum, and its search for lower states, in the DFT code (65 atoms): 745 s on 16 vCPUs (Intel Xeon 6975P-C).", "r²SCAN+rVV10 points that settle a saddle, and its search for lower states, in the DFT code (65 atoms): 812 s on 16 vCPUs (Intel Xeon).", "r²SCAN+rVV10 single point of a clean slab, with the search for lower states, in the DFT code (64 atoms): 433 s on 16 vCPUs (AMD EPYC).", "r²SCAN+rVV10 states of a free atom in the DFT code (1 atoms): 31 s on 8 vCPUs (AMD EPYC).", "r²SCAN+rVV10 single points for the adatom's vibrations in the DFT code, 2 runs (65 atoms): 209 to 329 s each on 16 vCPUs (AMD EPYC, Intel Xeon 6975P-C).", "PBEsol relaxation of a bulk metal in the DFT code (1 atoms): 7 s on 8 vCPUs (AMD EPYC).", "PBEsol relaxation of a clean slab, 2 runs (64 atoms): 20 to 194 s each on 16 vCPUs (AMD EPYC).", "PBEsol single point of a clean slab, with the search for lower states, in the DFT code (64 atoms): 233 s on 16 vCPUs (AMD EPYC).", "PBEsol states of a free atom in the DFT code (1 atoms): 13 s on 8 vCPUs (AMD EPYC).", "PBEsol points that settle a minimum, and its search for lower states, in the DFT code (65 atoms): 404 s on 16 vCPUs (Intel Xeon).", "PBEsol points that settle a saddle, and its search for lower states, in the DFT code (65 atoms): 262 s on 16 vCPUs (AMD EPYC).", "RPBE relaxation of a bulk metal in the DFT code (1 atoms): 7 s on 8 vCPUs (AMD EPYC).", "RPBE relaxation of a clean slab, 2 runs (64 atoms): 21 to 224 s each on 16 vCPUs (AMD EPYC).", "RPBE single point of a clean slab, with the search for lower states, in the DFT code (64 atoms): 194 s on 16 vCPUs (AMD EPYC).", "RPBE states of a free atom in the DFT code (1 atoms): 13 s on 8 vCPUs (AMD EPYC).", "RPBE points that settle a minimum, and its search for lower states, in the DFT code (65 atoms): 225 s on 16 vCPUs (AMD EPYC).", "RPBE points that settle a saddle, and its search for lower states, in the DFT code (65 atoms): 439 s on 16 vCPUs (Intel Xeon 6975P-C)."]}